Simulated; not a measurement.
{"formula": "Y4Pt2Zn5", "space_group": "P2/m", "property": "optical response and colour of a metal", "method": {"name": "r²SCAN", "program": "dft", "known_error": "In our tests on 21 metals, its reflectance near 633 nm missed the measured one by 4 percentage points in the median, but by 19 to 28 in copper, TiN and AuAl₂, and in an earlier test by 38 in VN."}, "notes": ["The spectrum is that of independent particles, without local fields or spin–orbit coupling. The free electrons' damping isn't calculated, but taken as 0.1 eV. The transitions between bands are smeared by 0.1 eV, and their lifetimes, which would smooth peaks and dips, are left out.", "A reflectance is a flat surface's at normal incidence, and the colour is that of its mirror reflection in daylight. They and ε are means over polarisations. The film is free-standing and has that mean ε, and the sunlight is AM1.5G. The sphere is far smaller than the wavelength, and a value for a range is a mean over photon energy.", "The lowest plasmon is taken as the first energy at which ε₁ rises through zero with an ε₂ under 2, or under 5 if that zero is sharp. The strongest peak of energy loss can lie far higher. Over 8 eV ε₁ often grazes zero, so the plasmon can be many eV wide, and another zero could have counted. Its energy hasn't been tested against measurement."], "values": {"unscreened_plasma_energy_of_free_electrons_eV": 3.84, "least_unscreened_plasma_energy_over_polarisations_eV": 3.32, "polarisation_of_plasmon_and_onset": "in the direction in which the crystal conducts best", "lowest_plasmon_eV": 12.97, "interband_onset_eV": null, "reflectance_percent": {"450 nm": 51, "550 nm": 53, "633 nm": 62, "650 nm": 63}, "permittivity_at_633_nm": {"ε1": -8.2, "ε2": 13}, "interband_ε2": {"0.5 eV": 117, "0.75 eV": 55, "1 eV": 34, "1.25 eV": 23, "1.5 eV": 18, "2 eV": 12, "3 eV": 8.7, "5 eV": 6.7}, "plasmonic_quality_−ε1/ε2_at_633_nm": 0.63, "colour_CIELAB": {"L*": 79, "a*": 4, "b*": 5, "C*": 6}, "sunlight_absorbed_by_an_opaque_piece_percent": 34, "daylight_through_a_10_nm_film_percent": 35, "width_of_hyperbolic_range_eV": 0.0, "absorption_of_a_small_sphere_in_water_um2_per_um3": {"400 to 700 nm": 24, "700 to 1350 nm": 5.1}, "mean_interband_ε2_from_800_to_2500_nm": 42}, "structure": {"cell": {"a": 7.026, "b": 3.626, "c": 9.175, "beta": 93.29}, "sites": [["Y", "2m", 0.2502, 0, 0.5519], ["Y", "2m", 0.3231, 0, 0.1288], ["Pt", "2n", 0.4341, 0.5, 0.3505], ["Zn", "1b", 0, 0.5, 0], ["Zn", "2n", 0.0526, 0.5, 0.2958], ["Zn", "2n", 0.2908, 0.5, 0.8403]], "relaxed_in": "r²SCAN", "starting_structure": "a guess, made by putting other elements into a known structure and scaling its cell"}, "ground_state": {"method": "r²SCAN", "program": "dft", "energy_above_hull_meV_per_atom": 140, "magnetic_order": "none"}, "notes_on_the_results": {"notes": ["The free electrons' plasma energy is 3.84 eV (4.4 along b, 3.7 at 26° from c and 3.3 at 23° from a). The plasmon is given for light polarised in the direction in which the crystal conducts best. With the transitions between bands, the lowest plasmon lies at 12.97 eV, where that polarisation's ε₁ rises through zero and ε₂, with the free electrons' part, is 0.68.", "For light polarised in the direction in which the crystal conducts best, the ε₂ of the transitions between bands is already over 1 at 0.3 eV, the lowest energy that is looked at, so no onset is given. A clear window, in which it stays under 1 just above the plasmon, is looked for only where the plasmon lies under 5 eV.", "At 633 nm, depending on the polarisation, the reflectance runs from 58 to 67%, a contrast of 9 points.", "The absorption of a small sphere of it in water has no strong, clear peak between 0.5 and 5 eV, but rises to 72 μm² per μm³ by 5 eV. The sphere's plasmon needs ε₁ near −3.5 and a small ε₂."]}, "run_times": {"this_property": ["r²SCAN single point with independent-particle optics (11 atoms, 240 k-points, 120-point k-mesh for the optics, 170 bands, k·p interpolation between the k-points): 47 s on 16 vCPUs (AMD EPYC)."]}}